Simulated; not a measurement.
{"subject": "Diffusion of one Bi adatom on bare InP(110)", "series": ["Adatoms on bare InP(110), in which the adatom changes", "Bi adatoms on bare faces of compounds and semiconductors, in which the substrate changes"], "substrate": "The cell has In₃₀P₃₀ and one adatom, in 12.49 × 11.77 Å at 90°, and is 24.3 Å high. The slab was cut from the bulk crystal, with 5 atomic layers and a bare, relaxed back. The lowest 2 are held. Its lattice constants are r²SCAN+rVV10's. The clean slab was relaxed in each semilocal method, also from one random shake, which found nothing lower by over 0.02 eV.", "method": {"r²SCAN+rVV10": "Plane-wave PAW in the DFT code, with a cutoff of 450 eV (the middle of a smooth one), 2 × 2 k-points shifted off Γ, Gaussian smearing of 0.01 eV extrapolated to zero, and a dipole correction. Spin is collinear, with a free moment. Each site and saddle is converged to 0.03 eV/Å on DFT's own forces, and each saddle's DFT curvature along its path is negative or nearly zero, unless a doubt says otherwise. Forces had an SCF tolerance of 1e-6 eV an atom, which is looser than the default. Each energy had the default, and the program's search for lower electronic states.", "rev-vdW-DF2": "Converged in the same way in the same cell, with a cutoff of 420 eV. r²SCAN+rVV10's points didn't give its barriers, so it had a search of its own, from those paths.", "PBEsol": "Converged in the same way in the same cell, with a cutoff of 420 eV. r²SCAN+rVV10's points didn't give its barriers, so it had a search of its own, from those paths.", "HSE06+D3(BJ)": "Single points on r²SCAN+rVV10's structures, at 420 eV, with the search for lower electronic states. D3 has its published weights, under which its coefficients can jump along a path, so the barriers are HSE06's without it. Only each route's highest saddle was repeated.", "search": "The learned potential PET-MAD-S v1.6.0, corrected to this case's 33 r²SCAN+rVV10 points, proposed the structures. From 17 unlike places it found 1 site and traced 2 paths between sites. Exchange with the surface's atoms isn't covered. Every energy here is DFT's, but which sites a saddle joins, and the stability of each point in other directions, rest on that corrected potential. One more round let routes stop at minima beneath the surface that lie above the lowest site, and gave no clearly lower route on the corrected potential.", "left_out": "The energies have no zero-point or thermal part, and no spin–orbit coupling. The cell is neutral, and the surface has no defects but those named."}, "known_errors": ["Against 87 measured barriers on flat faces, mostly of metals, r²SCAN+rVV10's median error is 26% (0.08 eV), more often too high than too low, which misses our mark of 20%. Between cases that share an adatom or a substrate and differ by over 0.1 eV, it has the right order in 169 of 186 pairs, with a mean error of 47% of the mean difference. The measurements have errors too, and those of different laboratories sometimes differ severalfold. Only 9 of them aren't on metals (Ge(001), Si(001), TiO2(110), graphene), and there the median error is 31% (0.09 eV), or 26% in PBEsol.", "Against 26 measured adsorption energies of metal atoms, nearly all on metals, r²SCAN+rVV10's median error is 26% (0.53 eV; always guessing the measured median gives 15%), and it binds too strongly in 21. That misses our mark of 10%.", "A harder search from other starts, begun on another potential, was made for 19 random cases of this sort (4 slower ones, on the less symmetric faces above all, had not ended, and may do worse). It changed 1 of 18 barriers by over 0.03 eV (+0.12 eV), and 3 more had a value in only one of the searches. Rearranged structures are only met by chance, and it met one over 0.1 eV below the usual search's lowest in 4 of those cases. In one its lowest site was 0.1 eV (3%) lower.", "Thicker or wider slabs of this sort weren't tried with an adatom."], "meanings": "An adsorption energy is from the clean slab and the free atom, and is negative where the atom binds. A barrier for hopping is the highest saddle on the lowest route that was found from the adatom's lowest site to a copy of it, less that site's energy. A structure counts as rearranged, and not as a site, if an atom of the slab has left its place, or if the adatom lies over 2 Å below where it would touch the slab from above (by covalent radii).", "doubts": ["Some of these results are doubtful; see the notes after them."], "energies_eV": {"barrier for hopping, in the easiest direction": {"r²SCAN+rVV10": 0.386, "rev-vdW-DF2": 0.263, "PBEsol": 0.226, "HSE06": 0.349}, "barrier for hopping, in any other direction": {"r²SCAN+rVV10": 1.074, "rev-vdW-DF2": 1.047, "PBEsol": 0.965, "HSE06": 0.998}, "adsorption energy": {"r²SCAN+rVV10": -1.86, "rev-vdW-DF2": -2.112, "PBEsol": -2.141, "HSE06+D3(BJ)": -2.06}}, "agreement_between_methods": ["The barrier for hopping spans 0.160 eV among these 4 methods, or 52% of their mean size.", "The adsorption energy spans 0.281 eV among these 4 methods, or 14% of their mean size.", "They agree on the sign of each energy that more than one of them gives."], "rates_per_second": {"about": "At 25, 100, 250 and 400 °C, for crossing one copy of that saddle from the site that its barrier counts from, by transition-state theory with no tunnelling or recrossing. Every method takes r²SCAN+rVV10's prefactors, which treat the adatom alone, on a held slab, as a quantum harmonic oscillator. The prefactors haven't been checked against measurements, and an error of 0.1 eV in a barrier changes a rate 49-fold at 25 °C and 5.6-fold at 400 °C.", "hopping, in the easiest direction": {"prefactor": "1.5e12, 1.5e12, 1.5e12, 1.5e12 (from vibrations of 1.7, 1.9 and 2.5 THz at the site, and 2.3 and 2.4 THz across the saddle)", "r²SCAN+rVV10": "4.5e5, 9.3e6, 2.9e8, 1.9e9", "rev-vdW-DF2": "5.4e7, 4.2e8, 4.4e9, 1.6e10", "PBEsol": "2.3e8, 1.3e9, 1.0e10, 3.1e10", "HSE06": "1.9e6, 2.9e7, 6.6e8, 3.7e9", "fastest_over_slowest": "5.1e2, 1.4e2, 35, 16"}, "hopping, in any other direction": {"prefactor": "2.4e12, 2.4e12, 2.4e12, 2.4e12 (from vibrations of 1.7, 1.9 and 2.5 THz at the site, and 1.1 and 3.0 THz across the saddle)", "r²SCAN+rVV10": "1.7e-6, 7.5e-3, 1.1e2, 2.2e4", "rev-vdW-DF2": "4.8e-6, 1.7e-2, 2.0e2, 3.5e4", "PBEsol": "1.2e-4, 2.2e-1, 1.2e3, 1.4e5", "HSE06": "3.2e-5, 8.0e-2, 5.8e2, 8.1e4", "fastest_over_slowest": "70, 30, 11, 6.5"}}, "routes_in_r²SCAN+rVV10": {"barrier for hopping, in the easiest direction": "The route runs along the [1-10] chains. On the corrected potential the route has 1 move, of 4.2 Å, and advances by (-4.2, 0.0) Å.", "barrier for hopping, in any other direction": "The route runs across the [1-10] chains. On the corrected potential the route has 1 move, of 5.9 Å, and advances by (0.0, 5.9) Å."}, "sites_and_saddles_in_r²SCAN+rVV10": {"lowest site": {"nearest_neighbours_A": "1 P at 2.71, 2 In at 3.15", "height_over_the_clean_slab's_outermost_atom_A": 1.11, "most_displaced_atom_of_the_slab": "In, by 0.40 Å", "adatom's_Bader_charge_e": 0.12, "adatom's_Hirshfeld_moment_muB": 0.61, "cell's_moment_muB": 1.0, "highest_filled_and_lowest_empty_level_at_the_sampled_k_points_from_the_vacuum_eV": {"r²SCAN+rVV10": [-5.15, -4.25], "HSE06+D3(BJ)": [-5.28, -4.08]}, "atoms_around_the_adatom_A": "Bi 0.00 0.00 0.00; P 0.00 -2.37 -1.31; In -2.00 1.92 -1.49; In 2.01 1.92 -1.49; P 0.00 3.44 -1.08; In 0.00 -1.09 -3.58; P -2.09 0.34 -3.50; P 2.09 0.34 -3.50"}, "saddle of the hop in the easiest direction": {"energy_over_the_lowest_site_eV": 0.386, "nearest_neighbours_A": "1 P at 2.83, 1 P at 2.84, 1 In at 3.03, 1 In at 3.56", "height_over_the_clean_slab's_outermost_atom_A": 1.33, "most_displaced_atom_of_the_slab": "In, by 0.66 Å", "adatom's_Bader_charge_e": 0.26, "adatom's_Hirshfeld_moment_muB": 0.45, "cell's_moment_muB": 1.0, "highest_filled_and_lowest_empty_level_at_the_sampled_k_points_from_the_vacuum_eV": {"r²SCAN+rVV10": [-4.43, -3.88], "HSE06+D3(BJ)": [-4.44, -3.71]}, "adatom's_rough_share_of_the_motion_along_the_path": 0.77, "atoms_around_the_adatom_A": "Bi 0.00 0.00 0.00; P 1.96 -1.47 -1.42; P -1.98 -1.47 -1.42; In -0.01 2.60 -1.55; In -0.01 -2.89 -2.08; P -0.01 1.28 -3.75"}, "saddle of the hop in another direction": {"energy_over_the_lowest_site_eV": 1.074, "nearest_neighbours_A": "1 P at 2.62, 1 In at 3.13", "height_over_the_clean_slab's_outermost_atom_A": 1.72, "most_displaced_atom_of_the_slab": "P, by 0.48 Å", "adatom's_Bader_charge_e": 0.06, "adatom's_Hirshfeld_moment_muB": 0.76, "cell's_moment_muB": 1.0, "highest_filled_and_lowest_empty_level_at_the_sampled_k_points_from_the_vacuum_eV": {"r²SCAN+rVV10": [-4.6, -3.89], "HSE06+D3(BJ)": [-4.69, -3.72]}, "adatom's_rough_share_of_the_motion_along_the_path": 0.77, "atoms_around_the_adatom_A": "Bi 0.00 0.00 0.00; P -1.22 -0.83 -2.17; In 1.01 -2.06 -2.12; P 3.01 -0.61 -1.74; In -1.25 0.72 -4.15; In 0.82 3.82 -2.23"}}, "in_the_other_searches": {"rev-vdW-DF2": {"lowest site": {"nearest_neighbours_A": "1 P at 2.72, 2 In at 3.15", "size_of_the_adatom's_moment_muB": 0.54}, "saddle of the easiest hop": {"nearest_neighbours_A": "2 P at 2.81, 1 In at 3.05, 1 In at 3.61", "size_of_the_adatom's_moment_muB": 0.34}}, "PBEsol": {"lowest site": {"nearest_neighbours_A": "1 P at 2.70, 2 In at 3.12", "size_of_the_adatom's_moment_muB": 0.55}, "saddle of the easiest hop": {"nearest_neighbours_A": "1 P at 2.65, 1 In at 3.02", "size_of_the_adatom's_moment_muB": 0.75}}}, "clean_surface": {"band_edges_on_a_Γ_centred_2x2_mesh_from_the_vacuum_eV": {"r²SCAN+rVV10": [-5.41, -4.07], "HSE06+D3(BJ)": [-5.6, -3.91]}, "the_same_at_the_k_points_of_the_adatom's_runs,_which_can_miss_the_edges": {"r²SCAN+rVV10": [-5.66, -3.79], "HSE06+D3(BJ)": [-5.86, -3.61]}}, "free_atom": {"moment_muB": {"r²SCAN+rVV10": 3.0, "rev-vdW-DF2": 3.0, "PBEsol": 3.0, "HSE06+D3(BJ)": 3.0}}, "notes_on_the_results": {"doubts": ["The separate search in PBEsol gave a lower barrier for hopping in the easiest direction. Its saddle isn't quite r²SCAN+rVV10's, so the difference may be a missed path's, and not the functional's."]}, "run_times": ["r²SCAN+rVV10 relaxation of a clean slab (60 atoms): 77 s on 16 vCPUs (AMD EPYC).", "search for sites and paths on the learned potential PET-MAD-S v1.6.0 (61 atoms): 93 s on 8 vCPUs (Intel Xeon).", "r²SCAN+rVV10 single points that steer the search in the DFT code, 9 runs (61 atoms): 12 to 20 s each on one H100.", "search for sites and paths on the learned potential PET-MAD-S v1.6.0, corrected to the DFT points so far, 12 runs (61 atoms): 80 to 517 s each on 8 vCPUs (AMD EPYC, Intel Xeon).", "r²SCAN+rVV10 points that settle a minimum, and its search for lower states, in the DFT code (61 atoms): 42 s on one H100.", "r²SCAN+rVV10 points that settle a saddle, and its search for lower states, in the DFT code, 2 runs (61 atoms): 46 to 72 s each on one H100.", "r²SCAN+rVV10 single point of a clean slab, with the search for lower states, in the DFT code (60 atoms): 274 s on 16 vCPUs (Intel Xeon).", "r²SCAN+rVV10 states of a free atom in the DFT code (1 atoms): 44 s on 8 vCPUs (AMD EPYC).", "r²SCAN+rVV10 single point of a clean slab, for its band edges, in the DFT code (60 atoms): 9 s on one H200.", "r²SCAN+rVV10 single points for the adatom's vibrations in the DFT code, 3 runs (61 atoms): 26 to 41 s each on one H100.", "rev-vdW-DF2 relaxation of a clean slab, 2 runs (60 atoms): 17 to 62 s each on 16 vCPUs (AMD EPYC).", "rev-vdW-DF2 single point of a clean slab, with the search for lower states, in the DFT code (60 atoms): 73 s on 16 vCPUs (AMD EPYC).", "rev-vdW-DF2 states of a free atom in the DFT code (1 atoms): 22 s on 8 vCPUs (AMD EPYC).", "rev-vdW-DF2 points that settle a minimum, and its search for lower states, in the DFT code (61 atoms): 37 s on one H100.", "rev-vdW-DF2 points that settle a saddle, and its search for lower states, in the DFT code, 5 runs (61 atoms): 32 to 96 s each on one H100.", "rev-vdW-DF2 single points that steer the search in the DFT code, 6 runs (61 atoms): 15 to 24 s each on one H100.", "PBEsol relaxation of a clean slab, 2 runs (60 atoms): 11 to 44 s each on 16 vCPUs (AMD EPYC).", "PBEsol single point of a clean slab, with the search for lower states, in the DFT code (60 atoms): 38 s on 16 vCPUs (AMD EPYC).", "PBEsol states of a free atom in the DFT code (1 atoms): 13 s on 8 vCPUs (AMD EPYC).", "PBEsol points that settle a minimum, and its search for lower states, in the DFT code, 3 runs (61 atoms): 36 to 42 s each on one H100.", "PBEsol points that settle a saddle, and its search for lower states, in the DFT code, 5 runs (61 atoms): 34 to 76 s each on one H100.", "PBEsol single points that steer the search in the DFT code, 5 runs (61 atoms): 11 to 22 s each on one H100.", "HSE06+D3(BJ) single point of a clean slab, with the search for lower states, in the DFT code (60 atoms): 29 s on one H200.", "HSE06+D3(BJ) states of a free atom in the DFT code (1 atoms): 27 s on 8 vCPUs (AMD EPYC).", "HSE06+D3(BJ) single point of a clean slab, for its band edges, in the DFT code (60 atoms): 9 s on one H200.", "HSE06+D3(BJ) single points, with the search for lower states, in the DFT code (61 atoms): 71 s on one H100."]}